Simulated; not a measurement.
{"formula": "Mg4Pt2InGe", "space_group": "P-6m2", "property": "Bader charges", "method": {"name": "r²SCAN, with Bader's analysis of the density", "program": "our DFT code", "known_error": "In our tests on over 100 crystals, our DFT code's and VASP's mean charges of an element differed by 0.01 e in the median, and by about 0.3 e at most, in perchlorates, where our DFT code's match a calculation with all the electrons."}, "notes": ["Sites are numbered by element in the order of the structure's list, and are given only where an element's atoms differ by 0.05 e or more.", "A Bader charge is not an oxidation state: in a salt it's usually smaller, and in an alloy it also counts how the atoms share the space.", "Our own script averages the atoms' charges, and gives any maximum of the density on a bond between two like atoms of a non-metal or metalloid to those atoms.", "Electrons between the atoms, as in an electride, count as an atom's unless the density has a maximum there.", "The values leave out spin–orbit coupling."], "values": {"mean_charges_e": {"Mg": 1.55, "Pt": -2.91, "In": 0.0, "Ge": -0.38}, "charges_of_unlike_sites_e": {"Pt1": -3.17, "Pt2": -2.65}, "mean_basin_volumes_Å3": {"Mg": 6.6, "Pt": 37.9, "In": 23.3, "Ge": 23.8}}, "structure": {"cell": {"a": 4.503, "c": 8.505}, "sites": [["Mg", "2g", 0, 0, 0.3298], ["Mg", "2h", "1/3", "2/3", 0.1697], ["Pt", "1a", 0, 0, 0], ["Pt", "1d", "1/3", "2/3", 0.5], ["In", "1e", "2/3", "1/3", 0], ["Ge", "1f", "2/3", "1/3", 0.5]], "relaxed_in": "r²SCAN", "starting_structure": "a calculated one from the Open Quantum Materials Database"}, "ground_state": {"method": "r²SCAN", "program": "our DFT code", "energy_above_hull_meV_per_atom": 31, "magnetic_order": "none"}, "run_times": {"this_property": ["Our DFT code, r²SCAN single point with Bader charges (8 atoms, 726 k-points): 30 s on 4 vCPUs (AMD EPYC)."]}}